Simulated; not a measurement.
{"formula": "ZnBe3Se4", "space_group": "P-43m", "property": "band gap", "method": {"name": "HSE06, without phonons or spin–orbit coupling, but for the values that name the coupling", "program": "dft", "known_error": "In our tests on 150 semiconductors to which it gave 1 to 4 eV, HSE06 missed the measured gap by 0.3 eV on average, and was up to about 1 eV too narrow in ionic ones."}, "notes": ["The change that spin–orbit coupling makes to the gap is from HSE06 made self-consistent with it.", "In our tests on 16 gaps under 4 eV, HSE06 with the coupling was 0.2 eV narrower than measured on average, and it can be 1 eV narrower in an ionic crystal."], "values": {"band_gap_eV": 3.56, "gap_type": "direct", "valence_top_at": "Γ", "conduction_bottom_at": "Γ", "least_direct_gap_eV": 3.56, "band_gap_with_spin_orbit_eV": 3.41, "least_direct_gap_with_spin_orbit_eV": 3.41}, "structure": {"cell": {"a": 5.294}, "sites": [["Zn", "1a", 0, 0, 0], ["Be", "3c", 0, 0.5, 0.5], ["Se", "4e", 0.2618, 0.2618, 0.2618]], "relaxed_in": "r²SCAN", "starting_structure": "a calculated one, made by putting other elements into a structure from the Materials Project or the Crystallography Open Database and relaxing it with the learned potential PET-OMat"}, "ground_state": {"method": "r²SCAN", "program": "dft", "energy_above_hull_meV_per_atom": 25, "band_gap_eV": 3.17, "magnetic_order": "none"}, "run_times": {"this_property": ["HSE06 single point (8 atoms, 32 k-points): 11 s on 16 vCPUs (AMD EPYC).", "r²SCAN+SOC single point with band energies (8 atoms, 54 k-points, with a search for the band edges): 20 s on 16 vCPUs (AMD EPYC).", "HSE06+SOC single point (8 atoms, 32 k-points): 33 s on 16 vCPUs (AMD EPYC).", "Together these used 17 vCPU-minutes."]}}